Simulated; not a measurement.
{"material": "amorphous SiO₂/largely crystalline HfO₂ with an oxide layer of 75% Ca and 25% Nb", "family": "dipole layers between amorphous silica and largely crystalline hafnia", "design": {"dopant": "Nb", "codopant": "Ca", "share": 75}, "added_cations_1e14_per_cm2": {"Ca": 5.44, "Nb": 1.81}, "method": "Learned potentials made this structure. NEP89 quenched the two films, and PET-MAD relaxed them, and then, with every mass set to 25 u, melted the middle of the stack at 5000 K, held it at 3200 K for 4.5 ps, cooled it to 1400 K in 9 ps and then to 100 K, and relaxed it. r²SCAN at 500 eV (PAW, Γ point, dipole correction) then relaxed it for up to 12 steps, towards 0.12 eV/Å. Atoms tagged 0 stayed where the potentials put them, and those tagged 2 moved as one body. The undoped stacks' and crystalline oxides' values were calculated beforehand in the DFT code, with the same PAW files. A threshold shift is the vacuum step of a blank, which is the same stack with a layer of HfO₂, less this stack's.", "check_against_measurements": "This method missed its check: for six elements, differences between mean shifts were 0.32 V off, where 0.25 was allowed and predicting no change gives 0.44. That supports a large change's direction, and not its size. The other quantities are unchecked. No measured shift was compared for Ca. No measured shift was compared for Nb.", "limits": "There is no silicon channel, gate metal or fixed charge, and the layer was put at the interface by hand. The potentials have no explicit long-range electrostatics. PET-MAD's energies favour large dipoles more than r²SCAN's do, so it probably exaggerates differences between layers. The slab's free faces can set its gap. The melt's height is fixed by an assumed volume for each oxide, which the added thickness mostly repeats.", "note": "This is one small glass. Its step scatters from glass to glass by 0.6 to 1.2 V, depending on the layer, so only the mean of many is a prediction. A state's shares are as the DFT code divides it among the atoms, and another division would give other shares.", "zero_of_the_shifts": "The blank only adds HfO₂ to HfO₂, which should shift nothing, yet its vacuum step lies 0.26 ± 0.05 V from that of the stack with no layer, for an unknown cause. So the zero of these shifts is unsure by about that much, and those from the blank were mostly more negative than the measured ones.", "threshold_shift_of_all_cells_V": {"mean": -0.777, "standard_error": 0.077, "cells": 128, "mean_from_the_stack_with_no_layer": -0.513}, "r2SCAN": {"vacuum_step_hafnia_less_silica_eV": -1.04, "slab_gap_eV": 3.339, "highest_filled_state_shares": {"O": 0.95, "Si": 0.03, "Hf": 0.0, "Ca": 0.02, "Nb": 0.0}, "lowest_empty_state_shares": {"O": 0.31, "Si": 0.02, "Hf": 0.03, "Ca": 0.01, "Nb": 0.63}, "threshold_shift_V": 0.124, "largest_force_left_eV_per_angstrom": 0.093, "dopants": {"Ca": {"effective_coordination_number": 4.75, "oxygen_bond_angstrom": 2.338, "share_of_its_oxygens_on_Si": 0.67, "share_of_its_oxygens_on_Hf": 0.29}, "Nb": {"effective_coordination_number": 4.89, "oxygen_bond_angstrom": 1.92, "share_of_its_oxygens_on_Si": 0.3, "share_of_its_oxygens_on_Hf": 0.4}}, "Si_O_Si_bridges": 40, "oxygens_on_one_Si": 16, "O_O_bonds": 0}, "structure_from_the_learned_potentials": {"cell_angstrom": [10.5, 10.5, 29.0], "elements": "O O O O O O O O O O Si O O Si O Si O Si Si Si O O Si O Si Si O O O O O O O O O Si Si Si Si O O O O Si Si Si Si O O O O O O Si O Si Si Si O Si Si O O O Si O O O O O O O O O Hf O O Hf O O O O Hf Hf O Hf Hf O O O O O O O Hf Hf Hf O O O Hf O O O O Hf O O O O O Hf Hf O O O O Hf O O O Hf Hf O O Hf Hf O O O Hf O Hf O O Hf Hf O Hf O Hf O O O O O O O O Ca O O O Ca Nb Nb Ca O Ca Ca O O Ca", "tags": "1111110101100110011011001100011111101000000011001010110101000101010000002122121222221111211211111221122111122212122222112121221122222111112122111111111111111111111", "positions_angstrom": [[0.103, 1.001, 13.321], [1.592, 6.364, 15.45], [7.338, 9.232, 12.187], [1.502, 0.382, 9.762], [9.786, 5.57, 11.215], [0.203, 8.644, 15.216], [4.453, 9.65, 6.803], [9.792, 10.177, 10.992], [8.537, 1.467, 6.354], [8.16, 7.316, 10.287], [3.462, 6.16, 12.134], [7.376, 3.233, 5.042], [0.946, 4.693, 7.043], [4.656, 4.442, 14.365], [5.848, 0.311, 10.75], [6.876, 3.673, 8.965], [5.668, 2.308, 6.566], [4.666, 8.781, 16.832], [1.456, 1.98, 10.263], [7.638, 4.477, 6.082], [7.586, 4.682, 10.034], [6.984, 2.118, 9.405], [7.037, 1.801, 5.827], [3.736, 7.984, 8.862], [9.764, 1.03, 11.978], [10.482, 10.288, 9.541], [4.227, 7.091, 6.455], [0.634, 2.072, 6.635], [2.06, 8.692, 6.937], [1.837, 6.13, 11.92], [4.376, 2.864, 14.651], [4.093, 5.999, 10.603], [5.704, 0.598, 13.278], [4.011, 7.443, 12.887], [5.733, 8.014, 10.589], [10.15, 5.696, 7.067], [7.108, 7.78, 11.459], [1.544, 3.213, 7.373], [5.978, 0.838, 9.214], [6.539, 0.26, 5.45], [0.088, 8.867, 8.769], [5.784, 6.479, 8.432], [7.687, 3.846, 7.58], [4.573, 2.698, 7.692], [0.168, 7.084, 15.1], [4.838, 7.061, 9.644], [0.469, 8.68, 7.187], [9.09, 5.178, 5.942], [10.197, 6.581, 13.572], [5.279, 3.87, 8.607], [1.352, 5.787, 18.319], [10.352, 9.984, 6.411], [2.667, 2.082, 11.292], [6.82, 0.266, 12.156], [9.738, 0.863, 8.542], [0.405, 5.602, 12.438], [5.798, 6.813, 6.825], [8.782, 5.85, 9.99], [4.536, 1.378, 8.648], [9.944, 0.983, 6.941], [3.575, 8.362, 7.273], [7.062, 6.711, 12.64], [6.461, 5.6, 5.996], [4.12, 5.424, 15.532], [6.073, 9.755, 6.666], [5.728, 7.56, 16.936], [9.519, 5.755, 8.56], [6.605, 8.215, 6.514], [3.15, 3.108, 7.032], [6.627, 10.364, 8.082], [1.504, 2.949, 8.96], [10.481, 7.232, 6.67], [4.617, 1.286, 22.141], [8.123, 10.35, 18.403], [1.115, 8.008, 23.531], [1.112, 9.262, 21.948], [8.082, 7.49, 18.356], [6.364, 5.423, 22.43], [3.22, 8.074, 16.997], [1.117, 6.536, 22.143], [6.363, 4.048, 23.901], [8.111, 9.264, 21.948], [9.865, 5.425, 22.431], [4.617, 2.756, 23.532], [9.644, 6.399, 16.199], [0.998, 4.126, 19.684], [9.804, 1.092, 18.652], [9.751, 5.221, 20.21], [8.114, 6.539, 22.14], [3.837, 4.76, 12.969], [1.612, 2.486, 18.72], [1.118, 4.01, 21.951], [1.482, 3.395, 15.538], [6.293, 10.416, 20.267], [2.829, 6.133, 16.92], [1.203, 8.986, 19.875], [2.813, 1.011, 18.365], [2.867, 1.608, 23.958], [2.864, 4.049, 23.909], [1.074, 10.306, 18.362], [8.17, 3.734, 19.732], [9.86, 1.61, 23.958], [2.867, 6.86, 23.958], [6.349, 5.191, 20.289], [7.758, 5.0, 18.087], [6.349, 6.4, 18.522], [2.899, 7.926, 19.843], [6.364, 9.3, 23.906], [8.115, 1.291, 22.132], [4.615, 6.538, 22.139], [2.975, 0.018, 20.241], [9.862, 0.174, 22.431], [4.696, 3.928, 19.816], [6.364, 6.857, 23.958], [9.865, 6.859, 23.957], [4.621, 9.263, 21.946], [4.612, 4.011, 21.95], [2.864, 0.174, 22.431], [4.778, 9.876, 18.093], [6.452, 2.681, 19.988], [1.114, 1.286, 22.148], [4.543, 9.0, 19.974], [4.616, 8.008, 23.53], [9.853, 10.288, 20.323], [2.865, 9.301, 23.9], [8.115, 2.758, 23.527], [6.371, 1.159, 18.563], [4.417, 2.166, 18.786], [8.115, 4.016, 21.945], [6.369, 1.607, 23.955], [8.114, 8.008, 23.532], [9.863, 4.051, 23.902], [6.367, 0.171, 22.43], [2.863, 4.682, 20.323], [9.843, 2.579, 20.032], [9.684, 6.22, 18.163], [8.184, 8.925, 19.778], [8.866, 3.618, 15.162], [1.115, 2.759, 23.535], [4.619, 5.241, 18.247], [2.866, 5.421, 22.435], [9.86, 9.301, 23.903], [6.196, 7.87, 19.916], [8.052, 2.314, 18.138], [0.312, 4.149, 13.028], [6.252, 4.7, 14.387], [10.132, 4.104, 17.908], [3.137, 0.818, 16.406], [5.873, 1.448, 16.52], [8.296, 4.87, 13.323], [8.116, 1.258, 12.166], [4.956, 9.471, 15.404], [10.263, 1.419, 16.664], [3.663, 0.109, 11.819], [10.341, 3.248, 16.214], [4.525, 0.941, 15.048], [1.986, 2.789, 13.361], [10.148, 7.848, 19.492], [6.964, 3.473, 16.263], [5.663, 7.296, 14.345], [10.477, 2.15, 10.975], [3.058, 0.616, 13.879], [1.052, 0.056, 15.156]]}, "structure_after_r2SCAN": {"cell_angstrom": [10.5, 10.5, 29.0], "elements": "O O O O O O O O O O Si O O Si O Si O Si Si Si O O Si O Si Si O O O O O O O O O Si Si Si Si O O O O Si Si Si Si O O O O O O Si O Si Si Si O Si Si O O O Si O O O O O O O O O Hf O O Hf O O O O Hf Hf O Hf Hf O O O O O O O Hf Hf Hf O O O Hf O O O O Hf O O O O O Hf Hf O O O O Hf O O O Hf Hf O O Hf Hf O O O Hf O Hf O O Hf Hf O Hf O Hf O O O O O O O O Ca O O O Ca Nb Nb Ca O Ca Ca O O Ca", "tags": "1111110101100110011011001100011111101000000011001010110101000101010000002122121222221111211211111221122111122212122222112121221122222111112122111111111111111111111", "positions_angstrom": [[0.006, 0.966, 13.309], [1.314, 6.067, 15.222], [7.365, 9.178, 12.112], [1.494, 0.37, 9.76], [9.746, 5.344, 11.13], [-0.109, 8.365, 15.23], [4.453, 9.65, 6.803], [9.78, 10.155, 10.978], [8.537, 1.467, 6.354], [8.184, 7.28, 10.303], [3.37, 5.956, 11.991], [7.376, 3.233, 5.042], [0.946, 4.693, 7.043], [4.505, 4.172, 14.166], [5.814, 0.262, 10.721], [6.876, 3.673, 8.965], [5.668, 2.308, 6.566], [4.32, 8.42, 16.553], [1.421, 1.981, 10.246], [7.638, 4.477, 6.082], [7.526, 4.696, 10.028], [6.981, 2.115, 9.411], [7.037, 1.801, 5.827], [3.736, 7.984, 8.862], [9.696, 1.01, 11.948], [10.469, 10.28, 9.533], [4.227, 7.091, 6.455], [0.634, 2.072, 6.635], [2.06, 8.692, 6.937], [1.754, 5.941, 11.758], [4.21, 2.592, 14.443], [4.032, 5.889, 10.471], [5.696, 0.448, 13.266], [3.886, 7.215, 12.788], [5.7, 7.932, 10.611], [10.15, 5.696, 7.067], [7.096, 7.712, 11.452], [1.544, 3.213, 7.373], [5.978, 0.838, 9.214], [6.539, 0.26, 5.45], [0.088, 8.867, 8.769], [5.784, 6.479, 8.432], [7.687, 3.846, 7.58], [4.573, 2.698, 7.692], [-0.09, 6.828, 14.935], [4.812, 7.013, 9.63], [0.469, 8.68, 7.187], [9.09, 5.178, 5.942], [10.063, 6.514, 13.338], [5.279, 3.87, 8.607], [0.994, 5.358, 18.019], [10.352, 9.984, 6.411], [2.648, 2.069, 11.24], [6.786, 0.181, 12.117], [9.738, 0.863, 8.542], [0.341, 5.449, 12.35], [5.798, 6.813, 6.825], [8.758, 5.806, 9.972], [4.536, 1.378, 8.648], [9.944, 0.983, 6.941], [3.575, 8.362, 7.273], [7.028, 6.634, 12.616], [6.461, 5.6, 5.996], [3.869, 5.132, 15.289], [6.073, 9.755, 6.666], [5.387, 7.204, 16.69], [9.519, 5.755, 8.56], [6.605, 8.215, 6.514], [3.15, 3.108, 7.032], [6.627, 10.364, 8.082], [1.504, 2.949, 8.96], [10.481, 7.232, 6.67], [4.264, 0.794, 21.811], [7.79, 9.909, 18.08], [0.762, 7.515, 23.201], [0.76, 8.769, 21.618], [7.738, 7.045, 18.031], [6.011, 4.93, 22.1], [2.882, 7.714, 16.714], [0.764, 6.043, 21.813], [6.01, 3.556, 23.571], [7.758, 8.771, 21.618], [9.512, 4.932, 22.101], [4.264, 2.263, 23.202], [9.324, 5.986, 15.858], [0.652, 3.674, 19.368], [9.493, 0.66, 18.335], [9.392, 4.767, 19.876], [7.761, 6.046, 21.811], [3.754, 4.519, 12.743], [1.249, 2.009, 18.459], [0.765, 3.518, 21.621], [1.369, 3.128, 15.479], [5.967, 9.936, 19.956], [2.533, 5.741, 16.683], [0.863, 8.524, 19.537], [2.484, 0.567, 18.078], [2.514, 1.116, 23.628], [2.511, 3.557, 23.579], [0.756, 9.853, 18.039], [7.83, 3.281, 19.418], [9.507, 1.117, 23.628], [2.514, 6.367, 23.629], [6.014, 4.729, 19.958], [7.426, 4.555, 17.757], [6.012, 5.952, 18.213], [2.556, 7.452, 19.493], [6.011, 8.807, 23.576], [7.762, 0.799, 21.802], [4.262, 6.046, 21.809], [2.626, -0.468, 19.932], [9.509, -0.319, 22.102], [4.345, 3.486, 19.497], [6.01, 6.364, 23.628], [9.512, 6.367, 23.627], [4.268, 8.77, 21.616], [4.259, 3.518, 21.62], [2.511, -0.319, 22.101], [4.432, 9.498, 17.819], [6.114, 2.232, 19.688], [0.761, 0.794, 21.818], [4.193, 8.524, 19.653], [4.263, 7.515, 23.2], [9.513, 9.833, 19.989], [2.512, 8.808, 23.57], [7.762, 2.265, 23.197], [6.053, 0.726, 18.296], [4.061, 1.728, 18.522], [7.762, 3.523, 21.615], [6.016, 1.114, 23.625], [7.761, 7.515, 23.202], [9.51, 3.558, 23.572], [6.014, -0.322, 22.1], [2.514, 4.228, 20.003], [9.502, 2.134, 19.731], [9.343, 5.778, 17.844], [7.836, 8.485, 19.444], [8.654, 3.195, 14.845], [0.762, 2.267, 23.205], [4.262, 4.83, 17.954], [2.513, 4.929, 22.105], [9.507, 8.808, 23.573], [5.847, 7.402, 19.606], [7.744, 1.864, 17.848], [0.252, 4.047, 13.055], [6.092, 4.474, 14.226], [9.795, 3.653, 17.572], [2.866, 0.47, 16.122], [5.594, 1.072, 16.29], [8.22, 4.77, 13.28], [8.05, 1.217, 12.104], [4.669, 9.135, 15.152], [10.032, 1.036, 16.368], [3.497, 0.005, 11.464], [10.145, 2.85, 15.894], [4.322, 0.618, 14.807], [1.911, 2.62, 13.314], [9.802, 7.395, 19.164], [6.767, 3.02, 15.957], [5.504, 7.006, 14.237], [10.442, 2.122, 10.957], [2.922, 0.318, 13.561], [0.914, -0.319, 14.944]]}, "run_times": ["melt and quench of 2 cells with the learned potential PET-MAD, 64 runs (163 atoms): 3,437 to 7,328 s each on 4 vCPUs (AMD EPYC).", "r²SCAN relaxation, 128 runs (163 atoms): 124 to 927 s each on 16 vCPUs (AMD EPYC, Intel Xeon).", "HSE06 single point, 4 runs (163 atoms): 582 to 1,084 s each on 16 vCPUs (AMD EPYC, Intel Xeon)."]}